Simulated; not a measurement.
{"formula": "Ca2Pt6GaB", "space_group": "R-3m", "property": "relaxed structure and formation energy", "method": {"name": "r²SCAN", "program": "our DFT code", "known_error": "On alloys and other crystals with few anions or none in our tests, it missed measured formation enthalpies by 0.05 eV per atom and volumes by 1.5% on average. Its competing phases and elements may have used any of our builds. Put on one zero, their energies agreed within 0.13 meV per atom in nine of ten, but about one magnetic run in fifty ended in another state."}, "notes": ["A learned potential took the relaxation's first steps, and DFT finished it. No distortion of lower symmetry was looked for, except any that an order of spins or orbitals brings, so the crystal may be unstable against one.", "The values with spin–orbit coupling rest on a further run, with no atom moved. All the others leave it out. In our tests on six compounds, our DFT code and VASP differed by 0.01 eV per atom on average in the coupling's effect on the formation energy.", "The hull is built from a list of measured and predicted phases of these elements, in the same method. Most of those were relaxed by a learned potential and then loosely by DFT, which in a few left the potential's cell as it was.", "In our tests the cohesive energies of 22 transition metals missed by 0.4 eV per atom on average, and a compound carries its elements' errors in proportion.", "The states at the Fermi level are averaged over about 0.1 eV.", "Our list of phases has no other structure of this formula, so none was compared."], "values": {"formation_energy_eV_per_atom": -0.821, "energy_above_hull_meV_per_atom": 45, "cohesive_energy_eV_per_atom": 5.55, "band_gap_eV": 0.0, "states_at_fermi_level_per_eV_per_atom": 0.38, "unenhanced_sommerfeld_coefficient_mJ_per_K2_per_mol_of_atoms": 0.89, "density_g_per_cm3": 12.51, "volume_Å3_per_atom": 17.67, "magnetic_order": "none", "formation_energy_with_spin_orbit_eV_per_atom": -0.782, "band_gap_with_spin_orbit_eV": 0.0, "states_at_fermi_level_with_spin_orbit_per_eV_per_atom": 0.4, "dimensions_of_bonding": 3, "is_polar": false, "nearest_neighbours_Å": {"Pt–B": 2.09, "Pt–Ga": 2.53, "Ca–Pt": 3.04}, "neighbours": {"Ca": "9 Pt (6 at 3.04 and 3 at 3.29 Å), 3 Ga at 3.35 Å and 3 Ca at 3.65 Å", "Pt": "1 B at 2.09 Å, 1 Ga at 2.53 Å, 6 Pt (2 at 2.70, 2 at 2.92 and 2 at 2.99 Å) and 3 Ca (2 at 3.04 and 1 at 3.29 Å)", "Ga": "6 Pt at 2.53 Å and 6 Ca at 3.35 Å [icosahedron]", "B": "6 Pt at 2.09 Å [BPt₆ octahedron]"}, "lowest_mixture_of_other_formulas": [{"formula": "Ca3Pt7B2", "space_group": "R-3m", "share_of_atoms": 0.4, "formation_energy_eV_per_atom": -0.917, "structure_is_by_analogy": true}, {"formula": "CaPt6Ga4", "space_group": "P-6m2", "share_of_atoms": 0.275, "formation_energy_eV_per_atom": -0.813, "structure_is_from": "Alexandria"}, {"formula": "CaPt2", "space_group": "Fd-3m", "share_of_atoms": 0.175, "formation_energy_eV_per_atom": -1.024, "structure_is_from": "the Materials Project"}, {"formula": "CaPt6B2", "space_group": "P6/mmm", "share_of_atoms": 0.15, "formation_energy_eV_per_atom": -0.641, "structure_is_by_analogy": true}], "energy_above_that_mixture_meV_per_atom": 45}, "structure": {"cell": {"a": 5.621, "c": 19.376}, "sites": [["Ca", "6c", 0, 0, 0.2903], ["Pt", "18h", 0.1601, 0.8399, 0.103], ["Ga", "3a", 0, 0, 0], ["B", "3b", 0, 0, 0.5]], "relaxed_in": "r²SCAN", "before_relaxation": {"source": "a calculated one from the Alexandria database", "space_group": "R-3m", "cell": {"a": 5.681, "c": 19.49}, "sites": [["Ca", "6c", 0, 0, 0.2891], ["Pt", "18h", 0.1602, 0.8398, 0.1031], ["Ga", "3a", 0, 0, 0], ["B", "3b", 0, 0, 0.5]]}}, "notes_on_the_results": {"notes": ["The formation energy is relative to fcc Ca, fcc Pt, α-Ga and α-rhombohedral B.", "No lower state came from starting with parallel spins."]}, "run_times": {"relaxation_and_ground_state": ["The learned potential PET-MAD, first guess at the structure, which DFT may not use (10 atoms): 15 s on 4 vCPUs (AMD EPYC).", "Our DFT code, r²SCAN single point, 5 runs (10 atoms): from 8 s (196 k-points, light settings) to 17 s (675 k-points) on 4 vCPUs (AMD EPYC), summing to 63 s.", "Our DFT code, r²SCAN relaxation, 2 runs (10 atoms): 11 s (245 k-points, 6 steps) and 11 s (675 k-points, 3 steps) on 16 vCPUs (AMD EPYC).", "Our DFT code, r²SCAN single point with band energies (10 atoms, 245 k-points, bands at 154 k-points): 13 s on 16 vCPUs (AMD EPYC).", "Our DFT code, r²SCAN single point with density of states (10 atoms, 100 k-points, 800-point k-mesh for the density of states): 17 s on 4 vCPUs (AMD EPYC).", "Our DFT code, r²SCAN+SOC single point with density of states (10 atoms, 100 k-points, 800-point k-mesh for the density of states): 17 s on 16 vCPUs (AMD EPYC).", "Together these used 20 vCPU-minutes."]}}